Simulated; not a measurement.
{"formula": "La2MgIr3Ge4", "space_group": "P-4m2", "property": "orbital make-up of the electronic states", "method": {"name": "r²SCAN, with Löwdin's projections of the states", "program": "our DFT code", "known_error": "In our tests on 61 crystals, our DFT code and VASP agreed within 0.05 eV on a centre and 1 point on a share nine times in ten, but another choice of orbitals often changes a share by 10 to 60% of itself, and typically moves a centre by 0.1 eV, or by 0.3 for an early metal's d and 0.7 for a metal's p."}, "notes": ["Our DFT code projects the states on free atoms' orbitals, made orthogonal by Löwdin's method, and our own script averages over energy, so counts and shares are approximate.", "A shell's centre is the mean energy of the middle 80% of its filled states, over all its element's atoms, and its marks are the means around their 10% and 90% points. Its count includes its share of the bonds, so a formally empty shell has one too.", "Energies are from the Fermi level, and states are counted down to −12 eV, or −17 for La 5d, Ge 4s and Ge 4p. A shell may have gaps between its marks, so its centre is a mean and needn't be a level. Weight in a distant band can pull a mark far out, and the centre too.", "Densities of states are of both spins, and are converged to about 5%, except beside narrow peaks and in dips. Those at the Fermi level are averaged over about 0.1 eV, so beside a steep edge they take in its tail.", "The rest of the states lies in shells that aren't named, such as most elements' outer s, or in no orbital, as between the atoms. Most metals' empty p shells aren't projected on, so their neighbours' counts and shares take in part of that weight.", "The d shell of La is wide enough to take in part of the neighbours' states, so its weight in the filled states and at the Fermi level can be too high.", "The f shell of La is empty in the free atom, so its count is mixed in from other states, and its weight in the filled states and at the Fermi level depends much on the projection.", "These states are calculated without spin–orbit coupling, which would split Ir 5d."], "structure": {"cell": {"a": 4.324, "c": 10.406}, "sites": [["La", "2g", 0, 0.5, 0.2625], ["Mg", "1a", 0, 0, 0], ["Ir", "1b", 0.5, 0.5, 0], ["Ir", "2g", 0, 0.5, 0.6198], ["Ge", "1c", 0.5, 0.5, 0.5], ["Ge", "1d", 0, 0, 0.5], ["Ge", "2g", 0, 0.5, 0.8566]], "relaxed_in": "r²SCAN", "starting_structure": "a calculated one from the Alexandria database"}, "values": {"filled_shells": {"La 5d": {"electrons_per_atom": 2.2, "centre_eV": -2.62, "lower_mark_eV": -8.0, "upper_mark_eV": -0.3}, "La 4f": {"electrons_per_atom": 0.2, "centre_eV": -1.86, "lower_mark_eV": -5.2, "upper_mark_eV": -0.2}, "Ir 5d": {"electrons_per_atom": 8.1, "centre_eV": -2.71, "lower_mark_eV": -4.9, "upper_mark_eV": -0.9}, "Ge 4s": {"electrons_per_atom": 1.4, "centre_eV": -9.09, "lower_mark_eV": -10.6, "upper_mark_eV": -4.6}, "Ge 4p": {"electrons_per_atom": 2.9, "centre_eV": -3.39, "lower_mark_eV": -6.5, "upper_mark_eV": -0.6}}, "states_at_the_fermi_level_per_eV_per_atom": 0.55, "mean_states_per_eV_per_atom_in_ranges_from_the_fermi_level": {"−1.5 to 0 eV": 0.66, "−0.3 to 0 eV": 0.58, "0 to 0.3 eV": 0.52, "0 to 1.5 eV": 0.38}, "shares_at_the_fermi_level_percent": {"Ir 5d": 36, "Ge 4p": 30, "La 5d": 22, "La 4f": 3, "Ge 4s": 2, "the rest": 7}, "states_at_the_fermi_level_per_eV_per_atom_of_its_element": {"La 5d": 0.62, "La 4f": 0.091, "Ir 5d": 0.66, "Ge 4s": 0.026, "Ge 4p": 0.41}}, "ground_state": {"method": "r²SCAN", "program": "our DFT code", "energy_above_hull_meV_per_atom": 44, "magnetic_order": "none"}, "notes_on_the_results": {"notes": ["Within 1.5 eV of the Fermi level the density of states, per eV and atom and averaged over about 0.1 eV, is highest (0.77) at −1.30 eV. Within 1.5 eV of the Fermi level it is lowest (0.25) at +1.20 eV."]}, "run_times": {"this_property": ["Our DFT code, r²SCAN single point with density of states (10 atoms, 256 k-points, 1,575-point k-mesh for the density of states): 30 s on 16 vCPUs (AMD EPYC)."]}}